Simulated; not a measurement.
{"formula": "CaInF5", "space_group": "Immm", "property": "band gap under pressure", "method": {"name": "r²SCAN, from cells of slightly less and more volume with the shape and atoms relaxed, at 0 K", "program": "dft", "known_error": "In our tests of r²SCAN on nine mostly stiff crystals without moments, the gap's dE/d ln V was on average 1.0 eV from the measured one and its dE/dP 7 meV per GPa, though a soft crystal's error per GPa can be many times that."}, "notes": ["The remaining notes are on the crystal's structure and ground state.", "The gap of a halide in r²SCAN is typically 25 to 35% too narrow, by our tests."], "caution": "Some of these results are doubtful; see the notes after them.", "values": {"gap_slope_with_pressure_meV_per_GPa": null, "gap_slope_with_log_volume_eV": null, "least_direct_gap_slope_with_log_volume_eV": -4.9, "hydrostatic_bulk_modulus_GPa": 70.2}, "structure": {"cell": {"a": 4.086, "b": 6.771, "c": 8.443}, "sites": [["Ca", "2a", 0, 0, 0], ["In", "2c", 0.5, 0.5, 0], ["F", "2d", 0.5, 0, 0.5], ["F", "4h", 0, 0.3082, 0.5], ["F", "4i", 0, 0, 0.2575]], "relaxed_in": "r²SCAN", "starting_structure": "a calculated one from the Alexandria database"}, "ground_state": {"method": "r²SCAN", "program": "dft", "energy_above_hull_meV_per_atom": 65, "band_gap_eV": 6.04, "magnetic_order": "none"}, "notes_on_the_results": {"notes": ["With 2% less and more volume (steps of 0.02 in ln V), and the shape and atoms relaxed, the pressure changes by +1.47 and −1.33 GPa, which is a bulk modulus of 70.2 GPa. Each 1% of volume changes a by 0.22%, b by 0.54% and c by 0.25%.", "The r²SCAN gap changes by +46 meV when squeezed and by −75 meV when stretched. Those make no single slope, as the top of the valence bands moves to another k-point when stretched. The squeezed side alone gives a dE/d ln V of −2.30 eV and the stretched side −3.74, and neither counts as a result.", "The least direct gap changes by +99 meV when squeezed and by −97 meV when stretched, so its dE/d ln V is −4.90 eV and its dE/dP is 69.9 meV per GPa.", "The remaining notes are on the crystal's structure and ground state.", "Another structure of this formula, one built by analogy in space group P2_1/c, lies 33 meV per atom below the crystal."]}, "run_times": {"this_property": ["r²SCAN relaxation in a fixed cell, 6 runs (7 atoms, 360 k-points): from 4 s (1 step) to 7 s (3 steps) on 16 vCPUs, summing to 35 s.", "r²SCAN single point with band energies, 3 runs (7 atoms, 96 k-points, bands at 55 k-points): 9 to 10 s each on 4 vCPUs (Intel Xeon), summing to 28 s.", "Together these used 11 vCPU-minutes."]}}